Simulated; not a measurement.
{"formula": "PbY2O5", "space_group": "Pbam", "property": "effective masses", "method": {"name": "r²SCAN without spin–orbit coupling or phonons, as the bare bands' conductivity masses, averaged over each edge's carriers at 300 K", "program": "The DFT code and BoltzTraP2 26.3.1", "known_error": "We have no test on bands as narrow as its holes', whose masses depend strongly on the functional, and whose real carriers often hop as small polarons, while in our tests the electrons' masses of 12 semiconductors were 8% off HSE06's."}, "notes": ["A carrier's mass is the harmonic mean over directions.", "The distance to the next band is the least at one k-point, among the states within 0.1 eV of the edge.", "Spin–orbit coupling on its heavy atoms can change the masses markedly.", "Coordinates of k are in the reciprocal axes of the conventional cell.", "The remaining notes are on the crystal's structure and ground state.", "The gap in r²SCAN is typically 20 to 30% too narrow, by our tests."], "values": {"electron_mass_mₑ": 0.34, "electron_masses_by_direction_mₑ": {"along b": 0.29, "along c": 0.31, "along a": 0.45}, "electron_density_of_states_mass_mₑ": 0.33, "effective_density_of_conduction_states_at_300_K_per_cm3": 4.8e+18, "conduction_bottom_at": "Γ", "distance_to_the_next_conduction_band_eV": 1.64, "hole_mass_mₑ": 3.3, "hole_masses_by_direction_mₑ": {"along a": 2.9, "along b": 3.6, "along c": 3.7}, "hole_density_of_states_mass_mₑ": 5.4, "effective_density_of_valence_states_at_300_K_per_cm3": 3.1e+20, "valence_top_at": "zone-boundary point k = (0.5, 0.5, 0)", "distance_to_the_next_valence_band_eV": 0.0}, "structure": {"cell": {"a": 6.241, "b": 9.63, "c": 3.306}, "sites": [["Pb", "2a", 0, 0, 0], ["Y", "4h", 0.0255, 0.3312, 0.5], ["O", "2c", 0, 0.5, 0], ["O", "4g", 0.1753, 0.8016, 0], ["O", "4h", 0.1655, 0.0991, 0.5]], "relaxed_in": "r²SCAN", "starting_structure": "a calculated one from the Alexandria database"}, "ground_state": {"method": "r²SCAN", "program": "dft", "energy_above_hull_meV_per_atom": 25, "magnetic_order": "none"}, "notes_on_the_results": {"notes": ["Two bands meet at the valence top, to within 5 meV."]}, "run_times": {"this_property": ["r²SCAN single point with band energies (16 atoms, 48 k-points, bands at 60 k-points): 25 s on 4 vCPUs (Intel Xeon).", "r²SCAN single point with band energies, 5 runs (16 atoms, 48 k-points): from 6 s (bands at 282 k-points) to 21 s (bands at 320 k-points) on 16 vCPUs, summing to 51 s.", "BoltzTraP2, band interpolation and Boltzmann transport (16 atoms, 3 bands, 581 irreducible k-points): 19 s on 4 vCPUs (Intel Xeon).", "Together these used 17 vCPU-minutes."]}}